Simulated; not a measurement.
{"formula": "Cs2YAcS4", "space_group": "P2/m", "property": "orbital make-up of the electronic states", "method": {"name": "r²SCAN+rVV10, with Löwdin's projections of the states", "program": "our DFT code", "known_error": "In our tests on 61 crystals, our DFT code and VASP agreed within 0.05 eV on a centre and 1 point on a share nine times in ten, but another choice of orbitals often changes a share by 10 to 60% of itself, and typically moves a centre by 0.1 eV, or by 0.3 for an early metal's d and 0.7 for a metal's p."}, "notes": ["Our DFT code projects the states on free atoms' orbitals, made orthogonal by Löwdin's method, and our own script averages over energy, so counts and shares are approximate.", "A shell's centre is the mean energy of the middle 80% of its filled states, over all its element's atoms, and its marks are the means around their 10% and 90% points. Its count includes its share of the bonds, so a formally empty shell has one too.", "Energies are from the valence-band top, and states are counted down to −12 eV, or −17 for Cs 5p, Y 4d, Ac 6d and S 3p. A shell may have gaps between its marks, so its centre is a mean and needn't be a level. Weight in a distant band can pull a mark far out, and the centre too.", "The shares of the highest filled and the lowest empty state are means over any states that are degenerate with them. Those within 0.3 eV can differ, since a flatter band nearby can outweigh that state.", "The rest of the states lies in shells that aren't named, such as most elements' outer s, or in no orbital, as between the atoms. Most metals' empty p shells aren't projected on, so their neighbours' counts and shares take in part of that weight.", "The empty d shell of Cs isn't projected on, so the other atoms' shares take in part of that weight.", "The d shells of Y and Ac are wide enough to take in part of the neighbours' states, so their weight in the filled states can be too high.", "The f shell of Ac is empty in the free atom, so its count is mixed in from other states, and its weight in the filled states depends much on the projection.", "These states are calculated without spin–orbit coupling, which would split Cs 5p.", "The remaining notes are on the crystal's structure and ground state.", "The gap in r²SCAN+rVV10 is typically 20 to 30% too narrow, by our tests."], "values": {"filled_shells": {"Cs 5p": {"electrons_per_atom": 5.9, "centre_eV": -7.75, "lower_mark_eV": -8.3, "upper_mark_eV": -7.3}, "Y 4d": {"electrons_per_atom": 1.6, "centre_eV": null, "lower_mark_eV": null, "upper_mark_eV": -0.7}, "Ac 6d": {"electrons_per_atom": 1.8, "centre_eV": null, "lower_mark_eV": null, "upper_mark_eV": -0.8}, "Ac 5f": {"electrons_per_atom": 0.5, "centre_eV": -2.15, "lower_mark_eV": -10.4, "upper_mark_eV": -0.2}, "S 3p": {"electrons_per_atom": 4.9, "centre_eV": -1.09, "lower_mark_eV": -2.1, "upper_mark_eV": -0.3}}, "shares_within_0.3_eV_of_the_valence_band_top_percent": {"S 3p": 90, "Ac 5f": 3, "Ac 6d": 1, "Y 4d": 1, "the rest": 5}, "shares_within_0.3_eV_of_the_conduction_band_bottom_percent": {"Ac 6d": 31, "Y 4d": 30, "S 3p": 6, "Ac 5f": 1, "the rest": 32}, "shares_of_the_highest_filled_state_percent": {"S 3p": 92, "Ac 5f": 5, "the rest": 3}, "shares_of_the_lowest_empty_state_percent": {"Y 4d": 31, "Ac 6d": 31, "S 3p": 5, "the rest": 33}}, "structure": {"cell": {"a": 7.393, "b": 4.256, "c": 8.409, "beta": 106.87}, "sites": [["Cs", "1a", 0, 0, 0], ["Cs", "1e", 0.5, 0.5, 0], ["Y", "1f", 0, 0.5, 0.5], ["Ac", "1g", 0.5, 0, 0.5], ["S", "2m", 0.2118, 0, 0.685], ["S", "2n", 0.2502, 0.5, 0.3085]], "relaxed_in": "r²SCAN+rVV10", "starting_structure": "a calculated one from the Alexandria database"}, "ground_state": {"method": "r²SCAN+rVV10", "program": "our DFT code", "energy_above_hull_meV_per_atom": 27, "magnetic_order": "none"}, "notes_on_the_results": {"notes": ["Part of Y 4d lies far down, among the s bands, which pull its lower mark down to −10.7 eV, and can pull its centre too, which comes out at −2.38 eV, so neither is given as a value.", "Part of Ac 6d lies far down, among the s bands, which pull its lower mark down to −11.0 eV, and can pull its centre too, which comes out at −3.13 eV, so neither is given as a value.", "The highest energy at which Cs 5p holds most of the states is −7.26 eV, and the next band begins 4.55 eV above that."]}, "run_times": {"this_property": ["Our DFT code, r²SCAN+rVV10 single point with density of states (8 atoms, 72 k-points, 728-point k-mesh for the density of states): 28 s on 16 vCPUs (Intel Xeon)."]}}